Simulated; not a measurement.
{"formula": "Sc8P3NS4", "space_group": "R-3m", "property": "Bader charges", "method": {"name": "r²SCAN, with Bader's analysis of the density", "program": "our DFT code", "known_error": "In our tests on over 100 crystals, our DFT code's and VASP's mean charges of an element differed by 0.01 e in the median, and by about 0.3 e at most, in perchlorates, where our DFT code's match a calculation with all the electrons."}, "notes": ["Sites are numbered by element in the order of the structure's list, and are given only where an element's atoms differ by 0.05 e or more.", "A Bader charge is not an oxidation state: in a salt it's usually smaller, and in an alloy it also counts how the atoms share the space.", "Our own script averages the atoms' charges, and gives any maximum of the density on a bond between two like atoms of a non-metal or metalloid to those atoms.", "Electrons between the atoms, as in an electride, count as an atom's unless the density has a maximum there."], "structure": {"cell": {"a": 7.297, "c": 18.067}, "sites": [["Sc", "6c", 0, 0, 0.247], ["Sc", "18h", 0.1551, 0.8449, 0.5748], ["P", "9d", 0.5, 0, 0.5], ["N", "3b", 0, 0, 0.5], ["S", "3a", 0, 0, 0], ["S", "9e", 0.5, 0, 0]], "relaxed_in": "r²SCAN", "starting_structure": "a calculated one from the Alexandria database"}, "values": {"mean_charges_e": {"Sc": 1.69, "P": -1.87, "N": -2.0, "S": -1.49}, "charges_of_unlike_sites_e": {"S1": -1.41, "S2": -1.51}, "mean_basin_volumes_Å3": {"Sc": 10.4, "P": 25.6, "N": 17.5, "S": 25.0}}, "ground_state": {"method": "r²SCAN", "program": "our DFT code", "energy_above_hull_meV_per_atom": 70, "magnetic_order": "none"}, "run_times": {"this_property": ["Our DFT code, r²SCAN single point with Bader charges (16 atoms, 9×9×9 k-mesh): 21 s on 16 vCPUs (AMD EPYC)."]}}